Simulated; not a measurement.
{"formula": "Sr3CaO4", "space_group": "Cmmm", "property": "point defect", "of": {"defect": "Li on Ca's site"}, "method": {"name": "DD-RSH-CAM supercell at one k-point, with the atoms held where r²SCAN left them after a search in PBEsol, and corrected for its size", "program": "VASP 6.6.1, with our DFT code for the band gap and the permittivities, and pydefect 0.10.1 for the correction", "known_error": "Four deep acceptors' levels were 0.4 to 1.2 eV deeper than measured."}, "notes": ["Charges from +3 to −1 were calculated, in a supercell of 48 atoms whose images lie 9.5 Å apart. There, at one mean-value k-point, away from Γ, VASP relaxed 18 defect structures with PBEsol, and then, with r²SCAN, the best at each charge that the defect held. A relaxation stops, often at its first step in the second functional, once it is predicted to gain under 4 meV more in the first or 8 meV in the second, and that gain is counted. One that runs out of steps may have up to 50 meV left. The size correction (after Kumagai and Oba) uses a static permittivity of 17.9 to 18.6 by axis.", "Only the nearest neighbours are listed, so longer bonds may be left out.", "In our tests on nine oxides of Zn, Cd or main-group metals, DD-RSH-CAM's gap was always wider than the measured one, by 0.7 eV on average. So this gap may be too wide, and levels may lie nearer one edge or both than is given.", "The remaining notes are on the crystal's structure and ground state.", "The gap in r²SCAN is typically 20 to 30% too narrow, by our tests."], "caution": "Some of these results are doubtful; see the notes after them.", "structure": {"cell": {"a": 7.181, "b": 10.146, "c": 3.587}, "sites": [["Sr", "2a", 0, 0, 0], ["Sr", "4f", 0.25, 0.25, 0.5], ["Ca", "2b", 0.5, 0, 0], ["O", "4h", 0.2589, 0, 0.5], ["O", "4i", 0, 0.2551, 0]], "relaxed_in": "r²SCAN", "starting_structure": "a calculated one from the Alexandria database"}, "values": {"host_band_gap_eV": 6.43, "stable_charges": null, "transition_levels": [{"charges": "+2/0", "above_valence_band_eV": null, "below_conduction_band_eV": null}, {"charges": "0/-1", "above_valence_band_eV": 1.91, "below_conduction_band_eV": 4.52}]}, "ground_state": {"method": "r²SCAN", "program": "our DFT code", "energy_above_hull_meV_per_atom": 27, "magnetic_order": "none"}, "notes_on_the_results": {"notes": ["VASP then ran DD-RSH-CAM on five of the defect's structures and on the perfect cell, with the atoms held. Those are the states that were stable in r²SCAN or might become so, and the hybrid hasn't tested any other charge. The valence-band top is the perfect cell's highest level, moved by r²SCAN's step from its k-point to the true top, and the gap of 6.4 eV is DD-RSH-CAM's by our DFT code. DD-RSH-CAM's share of exact exchange falls from 100% at short range to 28% at long range, which is the inverse of the crystal's electronic permittivity, and is half way between at 0.3 Å.", "The study in r²SCAN has these doubts. The closed shell at a charge of +1 came out unstable beside a stable open one, from whose structure it wasn't started. So a lower form or spin of it may have been missed, and its energy and levels aren't settled. By this method a hole also traps itself in the perfect crystal, by 0.36 eV, so no more than the rest of its depth binds it to the defect. The hybrid ran only on its structures, so a level beside a charge of +1 isn't settled here either.", "As the Fermi level rises through the gap, the defect's charge seems to go from +2 to 0, then −1. (+2/0) isn't settled, and came out 1.35 eV above the valence-band top and 5.08 eV below the conduction-band bottom. It takes more than one electron at once, but there the charge +1 lies 0.08 eV higher, so near that a negative U isn't shown. (0/−1) lies 1.91 eV above the valence-band top and 4.52 eV below the conduction-band bottom.", "Counting from the valence-band top, the study from r²SCAN's energies, in HSE06's gap of 4.8 eV, has (+2/0) unsettled at 0.18 eV; (0/−1) at 0.92 eV. That puts (0/−1) 3.89 eV below HSE06's conduction-band bottom. That study's energy at a charge of 0 isn't plain r²SCAN's, whose self-interaction tends to spread a carrier. The trapped hole's energy is taken from its orbital, as calculated in the same structure without that carrier. Not all of that study's levels are settled.", "At a charge of −1, it has 3 O at 2.16 to 2.28 Å, where Ca had 6 O at 2.49 Å (of which 3 O are now 3.02 to 3.06 Å away), and lies 0.5 Å off the site. At a charge of 0, with one unpaired electron and 87% of the atoms' spin on one O, it has 3 O at 2.11 to 2.21 Å, where Ca had 6 O at 2.49 Å (of which 3 O are now 3.11 to 3.23 Å away), and lies 0.7 Å off the site. At a charge of +2, with one unpaired electron and 71% of the atoms' spin on one O, it has 4 O at 1.96 to 2.30 Å, where Ca had 6 O at 2.49 Å (of which 2 O are now 3.06 to 3.22 Å away), and lies 0.7 Å off the site, and one O atom has moved 2.4 Å off its site, and two O have formed a bond of 1.45 Å.", "At a charge of +1, DD-RSH-CAM leaves a force of 1.3 eV/Å, net of any in the perfect cell, on an atom of a localised state that misses being stable by 0.08 eV, so that state might gain up to some tenths of an eV by relaxing. With self-interaction taken out, the study in r²SCAN traps a hole 0.92 eV from the valence-band top, at a charge of 0. Methods can differ by half an eV or more on such a carrier, even on one structure."]}, "run_times": {"this_property": ["Our DFT code, r²SCAN DFPT permittivity and Born charges with their ground state (8 atoms, 80 k-points, further k-points of its own for the field's response): 17 s on 4 vCPUs (AMD EPYC).", "Our DFT code, RPA@r²SCAN dielectric matrix at one q-point with its ground state (8 atoms, 9 k-points, 1,173 empty bands, 150 eV screening cutoff): 17 s on 16 vCPUs (AMD EPYC).", "Our DFT code, DD-RSH-CAM single point (8 atoms, 54 k-points): 18 s on 16 vCPUs (AMD EPYC).", "Our DFT code, DD-RSH-CAM's screened stand-in single point with band energies, 2 runs (8 atoms, 54 k-points, bands at 1 k-point): 23 to 26 s each on 16 vCPUs (AMD EPYC).", "Our DFT code, r²SCAN single point (8 atoms, 80 k-points): 5 s on 4 vCPUs (AMD EPYC).", "Our DFT code, HSE06 single point with band energies, 2 runs (8 atoms, 54 k-points, bands at 1 k-point): 17 to 18 s each on 16 vCPUs (AMD EPYC).", "Our DFT code, r²SCAN single point with band energies (8 atoms, 128 k-points, bands at 4 k-points): 6 s on 4 vCPUs (AMD EPYC).", "Our DFT code, r²SCAN DFPT Γ-point phonons, permittivity and Born charges with their ground state (8 atoms, 80 k-points, further k-points of its own for the field's response): 9 s on 16 vCPUs (AMD EPYC).", "pydefect, finite-size charge corrections, 33 runs: 2 to 5 s each on 4 vCPUs, summing to 84 s.", "Its runs, timed or not, include those on the perfect crystal, and the semilocal search for the defect's structures."]}}